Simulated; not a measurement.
{"subject": "Diffusion of one Co adatom on Mo(110) with Al in a quarter of its top layer", "series": ["Adatoms on Mo(110) with Al in a quarter of its top layer, in which the adatom changes", "Co adatoms on Mo(110), with a solute in a quarter of its top layer, in which the solute changes"], "substrate": "The cell has Al₄Mo₆₀ and one adatom, in 10.89 × 10.89 Å at 109°, and is 22.2 Å high. It was cut from the bcc crystal (a = 3.143 Å in r²SCAN+rVV10), with close-packed rows along x, and its lowest 32 atoms are held. The added element's arrangement is a chosen model, p(2×2), and wasn't compared with others, such as mixed, clustered or misfitted ones. The clean slab was relaxed in each semilocal method, also from one random shake, which found nothing lower by over 0.02 eV. No other reconstruction was tried, whatever the real face does.", "method": {"r²SCAN+rVV10": "Plane-wave PAW in the DFT code, with a cutoff of 510 eV (the middle of a smooth one), 3 × 3 k-points centred on Γ, Gaussian smearing of 0.15 eV extrapolated to zero, and a dipole correction. Spin is collinear, with a free moment. Each site and saddle is converged to 0.03 eV/Å on DFT's own forces, and each saddle's DFT curvature along its path is negative or nearly zero, unless a doubt says otherwise. Forces had an SCF tolerance of 1e-6 eV an atom, which is looser than the default. Each energy had the default, and the program's search for lower electronic states.", "PBEsol": "Converged in the same way at its own lattice constant (-0.4%), with a cutoff of 420 eV. Its points began at r²SCAN+rVV10's, and it had no search of its own for other sites or paths.", "RPBE": "Converged in the same way at its own lattice constant (+1.0%), with a cutoff of 420 eV. Its points began at r²SCAN+rVV10's, and it had no search of its own for other sites or paths.", "search": "The learned potential PET-OMat-S v1.0.0, corrected to this case's 20 r²SCAN+rVV10 points, proposed the structures. From 14 unlike places it found 2 sites and traced 4 paths between sites, and 5 exchanges with one surface atom, of which DFT followed the lowest if it came within about 0.6 eV of the hops. Every energy here is DFT's, but which sites a saddle joins, and the stability of each point in other directions, rest on that corrected potential. An exchange that DFT didn't follow can still end far below the adatom's lowest site.", "left_out": "The energies have no zero-point or thermal part, and no spin–orbit coupling. The cell is neutral, and the surface has no defects but those named."}, "known_errors": ["No measurement on a strained, capped, alloyed or partly covered metal was compared. Against 87 measured barriers on flat faces, mostly of metals, r²SCAN+rVV10's median error is 26% (0.08 eV), more often too high than too low, which misses our mark of 20%. Between cases that share an adatom or a substrate and differ by over 0.1 eV, it has the right order in 169 of 186 pairs, with a mean error of 47% of the mean difference. The measurements have errors too, and those of different laboratories sometimes differ severalfold. On the 67 that all three have, the median errors are 25% in r²SCAN+rVV10, 26% in PBEsol and 19% in RPBE.", "Against 26 measured adsorption energies of metal atoms, nearly all on metals, r²SCAN+rVV10's median error is 26% (0.53 eV; always guessing the measured median gives 15%), and it binds too strongly in 21. That misses our mark of 10%.", "A harder search from other starts, begun on another potential, was made for 24 random cases of this sort. It changed none of 31 barriers by over 0.03 eV, and 2 more had a value in only one of the searches. Rearranged structures are only met by chance, and it met one over 0.1 eV below the usual search's lowest in 1 of those cases. In one its lowest site was 1.6 eV (20%) higher.", "In 15 random cases on flat metals, two more layers with a finer k-mesh and more vacuum changed barriers by a mean of 0.01 eV (2% of their mean size) and at most 0.03 eV, and adsorption energies by a mean of 0.04 eV (1% or less of their mean size) and at most 0.14 eV. In 1 case the larger cell gave no barrier. In one more the two cells' lowest sites were unlike structures, 2.8 eV apart.", "In 11 random cases on flat metals, a wider cell changed barriers by a mean of 0.01 eV (3% of their mean size) and at most 0.07 eV, and adsorption energies by a mean of 0.04 eV (1% of their mean size) and at most 0.11 eV. In one more the two cells' lowest sites were unlike structures, 1.1 eV apart."], "meanings": "An adsorption energy is from the clean slab and the free atom, and is negative where the atom binds. A barrier for hopping is the highest saddle on the lowest route that was found from the adatom's lowest site to a copy of it, less that site's energy. A structure counts as rearranged, and not as a site, if an atom of the slab has left its place, or if the adatom lies over 2 Å below where it would touch the slab from above (by covalent radii).", "energies_eV": {"barrier for hopping, in the easiest direction": {"r²SCAN+rVV10": 0.607, "PBEsol": 0.813, "RPBE": 0.66}, "adsorption energy": {"r²SCAN+rVV10": -4.106, "PBEsol": -5.048, "RPBE": -3.78}}, "agreement_between_methods": ["The barrier for hopping spans 0.206 eV among these 3 methods, or 30% of their mean size.", "The adsorption energy spans 1.268 eV among these 3 methods, or 29% of their mean size.", "They agree on the sign of each energy that more than one of them gives."], "rates_per_second": {"about": "At 25, 100, 250 and 400 °C, for crossing one copy of that saddle from the site that its barrier counts from, by transition-state theory with no tunnelling or recrossing. Every method takes r²SCAN+rVV10's prefactors, which treat the adatom alone, on a held slab, as a quantum harmonic oscillator. The prefactors haven't been checked against measurements, and an error of 0.1 eV in a barrier changes a rate 49-fold at 25 °C and 5.6-fold at 400 °C.", "hopping, in the easiest direction": {"prefactor": "1.9e12, 1.9e12, 1.9e12, 1.9e12 (from vibrations of 1.9, 4.1 and 5.3 THz at the site, and 4.0 and 5.4 THz across the saddle)", "r²SCAN+rVV10": "1.0e2, 1.2e4, 2.7e6, 5.3e7", "PBEsol": "3.4e-2, 2.0e1, 2.8e4, 1.5e6", "RPBE": "1.3e1, 2.3e3, 8.2e5, 2.1e7", "fastest_over_slowest": "3.0e3, 6.1e2, 96, 35"}}, "routes_in_r²SCAN+rVV10": {"barrier for hopping, in the easiest direction": "Routes of this height span the whole plane. On the corrected potential one of them has 2 moves, of 2.8 and 2.6 Å, and advances by (1.8, -5.1) Å."}, "sites_and_saddles_in_r²SCAN+rVV10": {"lowest site": {"place": "a long bridge (the lattice's own site)", "nearest_neighbours_A": "2 Mo at 2.40, 1 Mo at 2.70", "height_over_the_clean_slab's_outermost_atom_A": 1.57, "most_displaced_atom_of_the_slab": "Mo, by 0.09 Å", "adatom's_Bader_charge_e": -0.32, "adatom's_Hirshfeld_moment_muB": 2.03, "cell's_moment_muB": 2.68, "change_in_the_work_function_eV": -0.17, "atoms_around_the_adatom_A": "Co 0.00 0.00 0.00; Mo 1.10 1.25 -1.72; Mo -0.81 -1.46 -1.72; Mo -1.70 1.20 -1.72; Al 1.91 -1.35 -1.51; Mo 0.18 -0.13 -3.83; Al 0.13 3.78 -1.56; Al -3.52 -1.38 -1.56"}, "saddle of the hop": {"energy_over_the_lowest_site_eV": 0.607, "place": "a short bridge", "nearest_neighbours_A": "1 Mo at 2.32, 1 Al at 2.37", "height_over_the_clean_slab's_outermost_atom_A": 1.73, "most_displaced_atom_of_the_slab": "Al, by 0.15 Å", "adatom's_Bader_charge_e": -0.49, "adatom's_Hirshfeld_moment_muB": 2.04, "cell's_moment_muB": 2.2, "change_in_the_work_function_eV": -0.2, "adatom's_rough_share_of_the_motion_along_the_path": 0.95, "atoms_around_the_adatom_A": "Co 0.00 0.00 0.00; Mo -1.33 -0.02 -1.89; Al 1.50 -0.03 -1.83; Mo 0.46 2.49 -1.85; Mo -0.41 -2.56 -1.88; Mo -2.25 2.54 -1.91; Mo 2.31 -2.60 -1.88"}, "other site 1": {"energy_over_the_lowest_site_eV": 0.123, "place": "a long bridge (the lattice's own site)", "nearest_neighbours_A": "1 Al at 2.38, 1 Mo at 2.42, 1 Mo at 2.65, 1 Mo at 2.66", "height_over_the_clean_slab's_outermost_atom_A": 1.48, "most_displaced_atom_of_the_slab": "Al, by 0.24 Å", "adatom's_Bader_charge_e": -0.58, "adatom's_Hirshfeld_moment_muB": 1.91, "cell's_moment_muB": 2.11, "change_in_the_work_function_eV": -0.13, "atoms_around_the_adatom_A": "Co 0.00 0.00 0.00; Al -1.03 -1.46 -1.57; Mo 1.01 1.42 -1.67; Mo -1.73 1.22 -1.59; Mo 1.74 -1.23 -1.59; Mo 0.01 0.01 -3.79"}}, "clean_surface": {"work_function_eV": {"r²SCAN+rVV10": 4.62, "PBEsol": 4.61, "RPBE": 4.35}, "top_layer's_d_band_centre_from_the_Fermi_level_eV": {"r²SCAN+rVV10": {"Mo": -0.09}}}, "free_atom": {"moment_muB": {"r²SCAN+rVV10": 3.0, "PBEsol": 3.0, "RPBE": 3.0}}, "notes_on_the_results": {"doubts": ["The methods give the adatom unlike spins at its lowest site, with 2.0 μB in r²SCAN+rVV10, 0.9 μB in PBEsol and 1.4 μB in RPBE."]}, "run_times": ["r²SCAN+rVV10 relaxation of a bulk metal in the DFT code (1 atoms): 9 s on 8 vCPUs (AMD EPYC).", "r²SCAN+rVV10 relaxation of a clean slab (64 atoms): 417 s on 16 vCPUs (AMD EPYC).", "search for sites and paths on the learned potential PET-OMat-S v1.0.0 (65 atoms): 424 s on 8 vCPUs (AMD EPYC).", "r²SCAN+rVV10 single points that steer the search in the DFT code, 6 runs (65 atoms): 214 to 713 s each on 16 vCPUs (AMD EPYC, Intel Xeon).", "search for sites and paths on the learned potential PET-OMat-S v1.0.0, corrected to the DFT points so far, 2 runs (65 atoms): 223 to 370 s each on 8 vCPUs (AMD EPYC).", "r²SCAN+rVV10 points that settle a minimum, and its search for lower states, in the DFT code, 2 runs (65 atoms): 718 to 720 s each on 16 vCPUs (AMD EPYC).", "r²SCAN+rVV10 points that settle a saddle, and its search for lower states, in the DFT code (65 atoms): 3,566 s on 16 vCPUs (Intel Xeon).", "r²SCAN+rVV10 single point of a clean slab, with the search for lower states, in the DFT code (64 atoms): 762 s on 16 vCPUs (Intel Xeon).", "r²SCAN+rVV10 states of a free atom in the DFT code (1 atoms): 152 s on 8 vCPUs (AMD EPYC).", "r²SCAN+rVV10 single points for the adatom's vibrations in the DFT code, 2 runs (65 atoms): 1,126 to 1,176 s each on 16 vCPUs (Intel Xeon).", "PBEsol relaxation of a bulk metal in the DFT code (1 atoms): 7 s on 8 vCPUs (AMD EPYC).", "PBEsol relaxation of a clean slab, 2 runs (64 atoms): 24 to 347 s each on 16 vCPUs (AMD EPYC).", "PBEsol single point of a clean slab, with the search for lower states, in the DFT code (64 atoms): 160 s on 16 vCPUs (AMD EPYC).", "PBEsol states of a free atom in the DFT code (1 atoms): 26 s on 8 vCPUs (AMD EPYC).", "PBEsol points that settle a minimum, and its search for lower states, in the DFT code, 2 runs (65 atoms): 450 to 483 s each on 16 vCPUs (Intel Xeon 6975P-C).", "PBEsol points that settle a saddle, and its search for lower states, in the DFT code (65 atoms): 639 s on 16 vCPUs (Intel Xeon).", "RPBE relaxation of a bulk metal in the DFT code (1 atoms): 7 s on 8 vCPUs (AMD EPYC).", "RPBE relaxation of a clean slab, 2 runs (64 atoms): 19 to 260 s each on 16 vCPUs (AMD EPYC).", "RPBE single point of a clean slab, with the search for lower states, in the DFT code (64 atoms): 181 s on 16 vCPUs (AMD EPYC).", "RPBE states of a free atom in the DFT code (1 atoms): 30 s on 8 vCPUs (AMD EPYC).", "RPBE points that settle a minimum, and its search for lower states, in the DFT code, 2 runs (65 atoms): 517 to 591 s each on 16 vCPUs (AMD EPYC 9755, Intel Xeon).", "RPBE points that settle a saddle, and its search for lower states, in the DFT code (65 atoms): 547 s on 16 vCPUs (Intel Xeon 6975P-C)."]}